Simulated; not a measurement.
{"formula": "SrAlRuO6", "space_group": "P312", "property": "magnetic ground state among collinear orders", "method": {"name": "r²SCAN", "program": "dft", "known_error": "On insulators without a U in our tests, it told rightly whether a magnet has a net moment or is an antiferromagnet in 124 of 135, missed measured ordered moments by 0.4 μB on average, and gave an order to 9 of 22 that really have none. Its competing phases and elements may have used any of our builds. Put on one zero, their energies agreed within 0.13 meV per atom in nine of ten, but about one magnetic run in fifty ended in another state."}, "notes": ["The moments are spins alone, and a site's is that within a sphere whose radius is about 0.4 of its atom's shortest bond. That holds only a third to three quarters of a 4d or 5d ion's spin."], "caution": "Some of these results are doubtful; see the notes after them.", "values": {"magnetic_order": "antiferromagnetic", "kind_of_order_is_decided_in_this_method": true, "net_moment_μB_per_formula_unit": 0.0, "site_moments_μB": {"Ru": [0.53, -0.53], "O": [0.03, -0.03]}, "list_of_orders": [{"order": "the ground state's order (spins opposed in none of the Ru–Ru pairs at 5.02 Å and all at 5.35 Å)", "energy_meV_per_magnetic_atom": -5.4}, {"order": "spins opposed in 2/3 of the Ru–Ru pairs at 5.02 Å and all at 5.35 Å", "energy_meV_per_magnetic_atom": -1.3}, {"order": "parallel spins", "energy_meV_per_magnetic_atom": 0}, {"order": "spins opposed in 2/3 of the Ru–Ru pairs at 5.02 Å and half at 5.35 Å", "energy_meV_per_magnetic_atom": 1.9}]}, "structure": {"cell": {"a": 5.021, "c": 5.351}, "sites": [["Sr", "1a", 0, 0, 0], ["Al", "1d", "1/3", "2/3", 0.5], ["Ru", "1f", "2/3", "1/3", 0.5], ["O", "6l", -0.001, 0.3904, 0.6988]], "relaxed_in": "r²SCAN", "starting_structure": "a calculated one from the Alexandria database"}, "ground_state": {"method": "r²SCAN", "program": "dft", "energy_above_hull_meV_per_atom": 114}, "notes_on_the_results": {"notes": ["By their coarse meshes of k-points, the list's energies can be several meV off.", "Spins are parallel out to 5.02 Å, and opposed in all of the Ru–Ru pairs at 5.35 Å and in all at 7.34 Å. The spins form alternating (001) layers, 5.4 Å apart.", "This is the lowest state found from six collinear starts. The list's distances and energies, per Ru, are from rougher runs with fewer k-points, on the structure relaxed from parallel spins. With the full k-points, and relaxed only where that promised a gain, this state lies 5.4 meV per Ru below parallel spins. Relaxing this order promised next to no gain, so its structure is the one to which the parallel start relaxed. The list leaves out further states, from +5.3 up.", "Without a U, the gap in r²SCAN of a compound with moments on an open d shell can be several times too narrow.", "The ground state leaves out spin–orbit coupling, which is strong on Ru, and can change or remove the moments, and with them the order and any gap."]}}